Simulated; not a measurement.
{"formula": "Lu2WO6", "space_group": "P2/c", "property": "point defect", "of": {"defect": "W vacancy"}, "method": {"name": "r²SCAN supercell at one k-point, searched from several starting structures in PBEsol, corrected for its size, and set against HSE06's band edges", "program": "VASP 6.6.1, with our DFT code for the band edges and the permittivity, and pydefect 0.10.1 for the correction"}, "notes": ["Charges from +4 to −6 were calculated, in a supercell of 72 atoms whose images lie 9.2 Å apart. There, at one mean-value k-point, away from Γ, VASP relaxed 117 defect structures with PBEsol, and then, with r²SCAN, the best at each charge that the defect held. A relaxation stops, often at its first step in the second functional, once it is predicted to gain under 4 meV more in the first or 8 meV in the second, and that gain is counted. One that runs out of steps may have up to 50 meV left. The size correction (after Kumagai and Oba) uses a static permittivity of 16 to 29 by axis.", "The band edges are HSE06's, by our DFT code, 4.7 eV apart. Aligned by the mean electrostatic potential, HSE06's valence-band top lies 0.84 eV below r²SCAN's, and its conduction-band bottom 0.44 eV above r²SCAN's, whose gap is 3.43 eV with the supercell's settings. These values leave out spin–orbit coupling, which narrows the ground state's gap by 0.16 eV. Unless it is said below, a deep level stays put while those edges move, so its depth changes by that edge's shift.", "Only the nearest neighbours are listed, so longer bonds may be left out.", "The remaining notes are on the crystal's structure and ground state.", "In a wide-gap oxide of Ti, V, Nb, Ta, Mo or W, the gap in r²SCAN is typically 0 to 15% below the measured edge of absorption, by our tests.", "With spin–orbit coupling a gap in r²SCAN is usually too narrow, so it needn't be nearer the real one than the gap without."], "caution": "Some of these results are doubtful; see the notes after them.", "structure": {"cell": {"a": 7.536, "b": 5.258, "c": 11.195, "beta": 104.74}, "sites": [["Lu", "2e", 0, 0.1833, 0.25], ["Lu", "2f", 0.5, 0.2395, 0.25], ["Lu", "4g", 0.2963, 0.3167, 0.9213], ["W", "4g", 0.2213, 0.2438, 0.6132], ["O", "4g", 0.012, 0.142, 0.8863], ["O", "4g", 0.1326, 0.3466, 0.4499], ["O", "4g", 0.2105, 0.4827, 0.2291], ["O", "4g", 0.2894, 0.036, 0.7744], ["O", "4g", 0.3476, 0.0332, 0.0696], ["O", "4g", 0.4396, 0.4588, 0.604]], "relaxed_in": "r²SCAN", "starting_structure": "a measured one from the Crystallography Open Database"}, "values": {"stable_charges": null, "transition_levels": null}, "ground_state": {"method": "r²SCAN", "program": "our DFT code", "energy_above_hull_meV_per_atom": 0, "magnetic_order": "none"}, "notes_on_the_results": {"notes": ["The defect's levels aren't settled, since r²SCAN puts Lu's 4f levels so high that they make much of the valence-band top, and would take a hole that belongs elsewhere.", "What follows is what came out all the same, and none of it is settled. As the Fermi level rises through the gap, the defect's charge goes from +4 to +3, then +2, then +1, then −1, then −2, then −3, then −5, then −6. (+4/+3) lies 0.88 eV above the valence-band top and 3.83 eV below the conduction-band bottom. (+3/+2) lies 1.22 eV above the valence-band top and 3.49 eV below the conduction-band bottom. (+2/+1) lies 1.45 eV above the valence-band top and 3.26 eV below the conduction-band bottom. (+1/−1) lies 1.56 eV above the valence-band top and 3.15 eV below the conduction-band bottom. It takes more than one electron at once (negative U), and there the charge 0 lies 0.21 eV higher. (−1/−2) lies 2.55 eV above the valence-band top and 2.17 eV below the conduction-band bottom. (−2/−3) lies 3.20 eV above the valence-band top and 1.51 eV below the conduction-band bottom. (−3/−5) lies 3.36 eV above the valence-band top and 1.35 eV below the conduction-band bottom. It takes more than one electron at once (negative U), and there the charge −4 lies 0.13 eV higher. (−5/−6) lies 3.36 eV above the valence-band top and 1.35 eV below the conduction-band bottom.", "At a charge of −6, its 6 nearest O (at first 1.84 to 2.06 Å away) move by 0.3 to 0.6 Å outwards. At a charge of −5, with one unpaired electron and 82% of the atoms' spin on two O, its 6 nearest O (at first 1.84 to 2.06 Å away) move by 0.2 to 0.5 Å outwards. At a charge of −3, with one unpaired electron and 94% of the atoms' spin on two O, one O atom nearby moves 1.3 Å, and then has 1 O at 1.36 Å, while one other O atom moves 0.7 Å away from the site. At a charge of −2, one O atom nearby moves 1.8 Å, into the empty site, and then has 2 O at 1.46 Å. At a charge of −1, with one unpaired electron and 87% of the atoms' spin on three O, one O atom nearby moves 1.8 Å, into the empty site, and then has 2 O at 1.36 Å.", "At a charge of −4 it can rearrange, but the best such structure that was found misses being stable by 0.13 eV where it comes nearest: one O atom nearby moves 1.0 Å, and then has 1 O at 1.47 Å, while one other O atom moves 0.7 Å away from the site.", "Formation energy, not settled: 6.63 eV with the Fermi level in mid-gap (2.33 eV at the valence-band top and −3.45 eV at the conduction-band bottom), under the conditions of growth that favour the defect most, with a chemical potential, counted from the element at 0 K, of −6.85 eV for W, in equilibrium with O₂ gas at 1000 K and 1 bar and solid Lu₆WO₁₂ from the Materials Project. Under the conditions that favour it least, it costs 6.85 eV more. Where the energy is below zero, the defect would form until it had moved the Fermi level.", "At a charge of −2 the defect can capture a hole from the valence-band top, which frees 2.55 eV. Its luminescence isn't settled, since its levels aren't, so these numbers are only for information. The atoms then move, by 3.1 amu^½ Å in mass-weighted distance, and give 0.89 eV to phonons, so the emission peaks at 1.66 eV. Of that relaxation, 0.33 eV is the correction for the cell's size, mostly for the ions' polarisation beyond it. The motion and its forces are only those within the cell. By the forces that set off that motion, the phonons' mean energy is 63 meV, and so the Huang–Rhys factor is 14. That makes the band 0.56 eV wide at half its height in the cold, and 0.61 eV at 300 K. The two states' parabolas cross 0.77 eV up, which is the classical barrier to capture without light. Any error in HSE06's gap passes into these energies.", "At a charge of −2 at least one starting structure didn't settle, or rearranged the whole cell, and is left out. At a charge of −4 or above, the vacancy's holes can bond the anions around it in many ways. So further starting structures brought those anions together, or moved one towards the empty site. The most promising new structures, if any, were also relaxed in r²SCAN, and count where it finds them clearly lower. A still lower one isn't ruled out. The spin isn't settled, since with one unpaired electron the charge of +3 lies only about 0.04 eV higher than with three. At a charge of −6 the correction for the cell's size is 5.1 eV. It takes the charge as a point, and hasn't been tested here at so high a charge, so what rests on that state is less sure than usual.", "The remaining notes are on the crystal's structure and ground state.", "Learned potentials relaxed some other structures of this formula and put them higher, and DFT didn't calculate them, so one may still be lower.", "The ground state's band edges weren't searched for again with spin–orbit coupling, so its gap with that may be too wide."], "on_the_method": {"known_error": "This sort of defect wasn't checked systematically, but donors' levels deeper than 0.1 eV were 0.4 eV from measured ones on average, and anion vacancies' 0.6 eV; formation energies were 0.5 eV off for Schottky and Frenkel pairs, nearly all in halides, and a like calculation of neutral oxygen vacancies was 0.8 eV off."}}, "run_times": {"this_property": ["Our DFT code, r²SCAN single point (36 atoms, 24 k-points): 49 s on 4 vCPUs (Intel Xeon Platinum 8488C).", "Our DFT code, HSE06 single point with band energies (36 atoms, 12 k-points, bands at 3 k-points): 3.9 min on 16 vCPUs (AMD EPYC).", "Our DFT code, r²SCAN single point with band energies (36 atoms, 50 k-points, bands at 4 k-points): 32 s on 4 vCPUs (Intel Xeon 6975P-C).", "Our DFT code, r²SCAN DFPT Γ-point phonons, permittivity and Born charges with their ground state (36 atoms, 24 k-points, further k-points of its own for the field's response): 1.8 min on 16 vCPUs (AMD EPYC).", "pydefect, finite-size charge corrections, 120 runs: 2 to 4 s each on 4 vCPUs, summing to 4.8 min.", "Its runs, timed or not, include those on the perfect crystal, and any on an element, but not those behind its hull of competing phases."]}}